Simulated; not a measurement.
{"formula": "CaCo2PtSi2", "space_group": "Imma", "property": "electric field gradients and quadrupole couplings", "method": {"name": "r²SCAN", "program": "dft", "known_error": "These runs use's own PAW data, which differ from the ground state's."}, "notes": ["The gradients are for atoms at rest. Vzz is the tensor's principal value of largest size. A coupling is the size of eQVzz/h, for the isotope's tabulated quadrupole moment Q (Stone, IAEA, INDC(NDS)-0833, 2021).", "Spin–orbit coupling is left out, which can move the gradients at and beside Pt. In our tests it moved some heavy elements' by next to nothing, and Bi's in Bi₂Se₃ by over half.", "We haven't compared a gradient at Pt with measurement, so the known error doesn't cover it.", "The remaining notes are on the crystal's structure and ground state.", "r²SCAN puts the magnetic metals Cr, Fe and Co too low in energy beside many of their compounds, so one that has been made can seem unstable, most of all where that element is among its competing phases."], "caution": "Some of these results are doubtful; see the notes after them.", "structure": {"cell": {"a": 6.862, "b": 9.493, "c": 5.313}, "sites": [["Ca", "4e", 0, 0.25, 0.7252], ["Co", "8f", 0.2818, 0, 0], ["Pt", "4c", 0.25, 0.25, 0.25], ["Si", "8h", 0, 0.0632, 0.2013]], "relaxed_in": "r²SCAN", "starting_structure": "a calculated one, made by putting other elements into a structure from the Materials Project or the Crystallography Open Database and relaxing it with the learned potential PET-OMat"}, "values": {"sites": {"Ca": {"Vzz_1e21_V_per_m2": 2.03, "asymmetry": 0.26, "isotope": "43Ca", "quadrupole_coupling_size_MHz": 2.0, "highest_NQR_line_MHz": 0.425}, "Co": {"Vzz_1e21_V_per_m2": 3.81, "asymmetry": 0.23, "isotope": "59Co", "quadrupole_coupling_size_MHz": 38.7, "highest_NQR_line_MHz": 8.25}, "Pt": {"Vzz_1e21_V_per_m2": -15.6, "asymmetry": 0.77, "Vzz_axis": "along b"}, "Si": {"Vzz_1e21_V_per_m2": -3.12, "asymmetry": 0.9}}}, "ground_state": {"method": "r²SCAN", "program": "dft", "energy_above_hull_meV_per_atom": 23, "magnetic_order": "none"}, "notes_on_the_results": {"notes": ["By Löwdin's projections in the DFT code, Pt's d orbitals hold 9.00 electrons, and dxy + dx²−y² − (dxz + dyz)/2 − dz² is +0.17, with z along the axis of Vzz. These counts move charge from anions to cations, so they compare only between sites with like neighbours, and to about 0.03 electron. A positive imbalance makes Vzz more positive, but uneven p orbitals, which aren't counted, often outweigh it.", "The gradient at Pt is what is left of large parts that cancel.", "At Ca, Co and Si, a coarser mesh of k-points may change the gradient by up to a quarter, or by 0.04 × 10²¹ V/m² where it is small.", "Where the asymmetry is near 1, Vzz's sign and axis say little."]}, "run_times": {"this_property": ["r²SCAN single point with electric field gradients (12 atoms, 1,152 k-points): 2.1 min on 4 vCPUs (Intel Xeon).", "r²SCAN single point with electric field gradients on a coarser k-mesh as a check (12 atoms, 576 k-points): 38 s on 4 vCPUs (Intel Xeon).", "r²SCAN single point (12 atoms, 576 k-points): 15 s on 16 vCPUs (Intel Xeon).", "Together these used 15 vCPU-minutes."]}}